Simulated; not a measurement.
{"material": "Pm-3m NbRh₃(111) on P6/mmm LaZn₅(0001)", "family": "joints between two conductors", "design": {"substrate": "LaZn5", "film": "NbRh3", "fit": 1}, "method": "One abrupt interface between two stoichiometric slabs in vacuum, at 0 K, with the film strained to the substrate. Indices are on the axes of each space group's standard setting. Each crystal was relaxed beforehand in r²SCAN+rVV10 in VASP. The learned potential PET-MAD ranked its faces and endings, and with D3 chose the arrangement, and but for magnetic metals and some other magnets set the film's thinning and inner displacements and each slab's far face, which DFT holds as they are. r²SCAN+rVV10 in our DFT code (PAW, 480 eV, dipole correction) relaxed up to 6 Å on each side of the interface, and the same atoms of each slab alone, for up to three pairs of endings. The values are those of the pair with the highest work of separation less the cost of its two cuts, which is the potential's less what the bare slabs gain in DFT.", "check_against_measurements": {"summary": "The works were compared with published values for 30 pairs. The 6 pairs of solid elements, whose values rest on estimated surface energies, were 0.27 J/m² off (root mean square), but the 24 of a metal on a carbide, nitride or boride, mostly measured as liquid drops and then raised by 28% (the median by which the solid metals' calculated surface energies exceed their liquids' measured surface tensions), were 1.3 J/m² too high on average, and their differences hardly beat predicting none (1.15 against 1.26 J/m²). The work functions of 41 faces, nearly all of elements, were 0.31 eV off, and 0.11 eV too low on average. Works between other compounds, and the distance, are unchecked. About a fifth of the library was added after this comparison: most of its magnets, ordered alloys and semimetals, every crystal of over 24 atoms, and those with Pr, Nd or a noble gas.", "properties": {"work of separation": {"bar": "missed, with an error in a change of 1.18 J/m², against a bar of 0.45 and 1.44 for predicting no change", "least_change_taken_as_resolved": "1.45 J/m²"}, "contact potential": {"bar": "missed, with an error in a change of 0.41 eV, against a bar of 0.30 and 0.82 for predicting no change", "least_change_taken_as_resolved": "0.45 eV"}}}, "warnings": ["Nothing tests how far the two crystals would react in time, or whether this interface could be grown. Other faces, endings or oxygen contents can give very different values."], "substrate": {"formula": "LaZn5", "space_group": "P6/mmm", "lattice_lengths_A": [5.41, 5.41, 4.183], "face": "(0001)", "cells_in_the_ending": 1, "outer_planes_before_relaxing": "Zn₃, LaZn₂ at 2.1 Å", "on_the_relaxed_bare_face": "each element's outermost atom lies at a depth of 0.0 Å for Zn and 2.1 Å for La", "bare_work_function_eV": 4.72}, "film": {"formula": "NbRh3", "space_group": "Pm-3m", "lattice_lengths_A": [3.86, 3.86, 3.86], "face": "(111)", "cells_in_the_ending": 1, "outer_planes_before_relaxing": "NbRh₃, NbRh₃ at 2.2 Å", "on_the_relaxed_bare_face": "each element's outermost atom lies at a depth of 0.0 Å for Rh and 0.1 Å for Nb", "note": "The lattice lengths are the unstrained crystal's, and the bare levels the strained film's.", "bare_work_function_eV": 5.12}, "fit": "1 cell of NbRh₃(111) on 1 of LaZn₅(0001), with [1-10] along [11-20], in 25.3 Å² and 42 atoms; the film is strained by −0.9% and −0.9% in the plane and +0.7% along its normal", "values": {"work_of_separation_J_per_m2": 4.27, "shortest_distance_across_A": 2.57, "contact_potential_eV": 0.4}, "standard_errors": {}, "definitions": {"work_of_separation_J_per_m2": "The energy to part the interface into two relaxed slabs, with the film still strained.", "shortest_distance_across_A": "The shortest distance between an atom of the substrate and one of the film.", "contact_potential_eV": "The film's work function less the substrate's, on the bare faces that join."}, "search": ["the learned potential PET-MAD, with D3's dispersion, relaxed 32 placings of 2 pairs of endings, and has a work of separation of 4.27 J/m² for this one", "LaZn₅ ends, before relaxing and in one cell of its face, in Zn₃, LaZn₂ at 2.1 Å", "NbRh₃ ends, before relaxing and in one cell of its face, in NbRh₃, NbRh₃ at 2.2 Å"], "other_endings": ["in the same DFT with LaZn₅ ending in LaZn₂, Zn₃ at 2.1 Å, which ranks 0.51 J/m² behind: contact potential +1.34 eV and work of separation 3.78 J/m², with a bare work function of 3.78 eV for LaZn₅ and Rh–Zn nearest across (its joined cell's furthest atom, of La, moved 0.18 Å)"], "bonding": "shortest distance across 2.57 Å (Rh–Zn, the film's atom first); contacts within 1.17 times their covalent radii and 0.7 Å of both atoms' shortest: Rh–Zn 23.7 per nm² at 2.57–2.58 Å, Nb–Zn 11.8 per nm² at 2.81–2.82 Å", "structure": {"cell_A": [[5.41, 0.0, 0.0], [-2.705, 4.685, 0.0], [0.0, 0.0, 38.4]], "symbols": "La Zn Zn Zn Zn Zn La Zn Zn Zn Zn Zn La Zn Zn Zn Zn Zn Nb Rh Rh Rh Nb Rh Rh Rh Nb Rh Rh Rh Nb Rh Rh Rh Nb Rh Rh Rh Nb Rh Rh Rh", "substrate_atoms": 18, "positions_from_the_learned_potential_A": [[0.0, 0.0, 7.42], [0.0, 3.12, 7.41], [2.71, 1.57, 7.41], [-1.35, 2.34, 9.5], [-0.01, 4.68, 9.5], [1.35, 2.34, 9.5], [-0.0, 0.0, 11.61], [0.0, 3.12, 11.6], [2.7, 1.56, 11.6], [4.06, 2.34, 13.67], [0.0, 4.68, 13.67], [1.35, 2.34, 13.67], [-0.0, 0.0, 15.87], [-0.0, 3.12, 15.72], [2.7, 1.56, 15.69], [4.04, 2.33, 17.76], [2.71, 0.02, 17.76], [1.36, 2.33, 17.76], [2.7, 4.68, 30.89], [4.04, 2.33, 30.99], [1.36, 2.34, 30.99], [2.69, 0.02, 30.99], [2.7, 1.56, 28.87], [1.34, 3.9, 28.77], [-1.36, 3.9, 28.77], [-0.0, 1.56, 28.77], [-0.0, 3.12, 26.54], [1.35, 0.78, 26.54], [4.05, 0.78, 26.54], [2.7, 3.12, 26.54], [2.7, 4.68, 24.39], [4.05, 2.34, 24.31], [1.35, 2.34, 24.32], [-0.0, 4.68, 24.32], [2.7, 1.56, 21.91], [1.36, 3.91, 22.11], [-1.37, 3.91, 22.11], [-0.0, 1.55, 22.11], [-0.0, 3.12, 20.05], [1.32, 0.76, 19.8], [4.09, 0.76, 19.8], [2.7, 3.15, 19.8]], "relaxed_positions_A": [[0.0, 0.0, 7.42], [0.0, 3.12, 7.41], [2.71, 1.57, 7.41], [-1.35, 2.34, 9.5], [-0.01, 4.68, 9.5], [1.35, 2.34, 9.5], [-0.0, 0.0, 11.61], [0.0, 3.12, 11.6], [2.7, 1.56, 11.6], [4.06, 2.34, 13.68], [-0.0, 4.68, 13.68], [1.35, 2.34, 13.69], [-0.0, 0.0, 15.84], [-0.01, 3.13, 15.76], [2.7, 1.56, 15.72], [4.03, 2.33, 17.81], [2.7, 0.03, 17.81], [1.37, 2.33, 17.81], [2.71, 4.68, 30.97], [4.04, 2.33, 31.07], [1.37, 2.34, 31.07], [2.7, 0.02, 31.06], [2.7, 1.56, 28.95], [1.35, 3.9, 28.84], [-1.35, 3.9, 28.84], [-0.0, 1.56, 28.84], [-0.0, 3.12, 26.62], [1.35, 0.78, 26.62], [4.06, 0.78, 26.62], [2.7, 3.12, 26.62], [2.71, 4.68, 24.45], [4.05, 2.34, 24.39], [1.36, 2.34, 24.39], [0.0, 4.69, 24.39], [2.71, 1.56, 21.96], [1.37, 3.91, 22.18], [-1.36, 3.91, 22.18], [0.0, 1.54, 22.18], [0.01, 3.12, 20.14], [1.33, 0.76, 19.86], [4.09, 0.76, 19.86], [2.71, 3.15, 19.86]], "largest_force_eV_per_A": 0.019}, "run_times": ["structure search with the learned potential PET-MAD and D3 (42 atoms): 103 s on 16 vCPUs (AMD EPYC).", "r²SCAN+rVV10 relaxation of a slab in our DFT code, 5 runs (18 to 42 atoms): 26 to 93 s each on 16 vCPUs (AMD EPYC, Intel Xeon).", "r²SCAN+rVV10 single point of a slab in our DFT code, 5 runs (18 to 42 atoms): 28 to 112 s each on 16 vCPUs (AMD EPYC, Intel Xeon)."]}